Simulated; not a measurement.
{"formula": "Zn2Ge3O8", "space_group": "P4_332", "property": "quasiparticle band gap", "method": {"name": "G₀W₀ from r²SCAN with the DFT code's correction for the incomplete basis and the self-energy's off-diagonal terms, without phonons or spin–orbit coupling, but for the values that name the coupling", "program": "The DFT code, with the basis correction and the off-diagonal terms from", "known_error": "In our tests on 8 compounds of Zn, G₀W₀ from r²SCAN with the basis correction and the self-energy's diagonal alone missed 4 measured band gaps by 0.3 eV on average (by 11% in the median) and by 0.6 at worst, and was too wide in 3 and too narrow in 1. It lay from 0.13 eV below to 1.20 eV above the 4 measured optical gaps, which excitons can lower, and differed from them by 18% in the median. Spin–orbit coupling was included in those tests. This record also has the off-diagonal terms, which usually narrow the gaps of Zn's oxides. With them and with spin–orbit coupling, in 3 compounds of Zn, G₀W₀ from r²SCAN missed 3 measured band gaps by 0.2 eV on average (by 9% in the median) and by 0.3 at worst, and was too wide in 2 and too narrow in 1."}, "notes": ["For the gap with spin–orbit coupling, each band edge is moved as the coupling moves it in r²SCAN.", "Excitons absorb light below this gap: by some tens of meV in a covalent semiconductor, by up to several tenths of an eV in an oxide, and by 1 to 4 eV where molecular ions or separate groups, such as NO₂⁻ or VO₄³⁻, hold them."], "caution": "Some of these results are doubtful; see the notes after them.", "structure": {"cell": {"a": 8.217}, "sites": [["Zn", "8c", 0.0026, 0.0026, 0.0026], ["Ge", "12d", 0.125, 0.3714, 0.8786], ["O", "8c", 0.3877, 0.3877, 0.3877], ["O", "24e", 0.0986, 0.1394, 0.3959]], "relaxed_in": "r²SCAN", "starting_structure": "a calculated one from the Materials Project"}, "values": {"band_gap_eV": 5.38, "gap_type": "indirect, but nearly direct", "valence_top_at": "M", "conduction_bottom_at": "Γ", "least_direct_gap_eV": 5.41, "least_direct_gap_at": "Γ", "numerical_error_eV": 0.25, "quasiparticle_weight_at_valence_top": 0.79, "quasiparticle_weight_at_conduction_bottom": 0.84, "gap_between_the_same_states_in_r²SCAN_eV": 3.35, "gap_between_the_same_states_with_bare_exchange_eV": 13.4, "band_gap_with_spin_orbit_eV": 5.38, "least_direct_gap_with_spin_orbit_eV": 5.41}, "ground_state": {"method": "r²SCAN", "program": "dft", "energy_above_hull_meV_per_atom": 5, "band_gap_eV": 3.35, "magnetic_order": "none"}, "notes_on_the_results": {"notes": ["Other k-points, in another valley or along a flat band, lie so near an edge in energy that whether the gap is direct is too close to tell. Taken at face value, the valence band is 0.03 eV lower at Γ than at M.", "On 16 k-points, with the screening and the empty bands cut off at 100 eV, G₀W₀'s gap is an unconverged 5.00 eV between the two states that form the edges with the basis correction, but before the bands mix. Extrapolating the mesh, from 4 and 16 points, changes that by −0.01 eV. The DFT code's own correction for the incomplete basis, taken from two further runs on that finer mesh, one without it and one with it and with the program's own choice of bands and screening cutoff, changes it by +0.44 eV. The self-energy's off-diagonal terms, which let the bands mix, are from one more run on that mesh, and change the gap by −0.06 eV. The numerical error is about ±0.25 eV, mostly from the basis. The basis's share of that error isn't measured for this crystal, but is taken as 40% of the correction, and at least 0.25 eV. That of the mixing isn't estimated, and is left out.", "Where r²SCAN mixes Zn's filled 3d levels into the valence top, the off-diagonal terms can undo part of that and raise the top, though no second code has checked by how much.", "The weights Z, the gaps between the same states and any remark on the bands' order are for the states before they mix.", "The compact d levels of Zn converge very slowly with the basis in GW, so where they form a band edge, the gap rests on the DFT code's correction for that basis, and may be off by a few tenths of an eV. Its accuracy isn't established for Zn, where the error may be larger.", "Spin–orbit coupling changes r²SCAN's gap by under 0.02 eV.", "The quasiparticle equation is linearised, but for the off-diagonal terms' effect, which is the difference between its roots with and without them. The weights Z are from the runs without the basis correction.", "The DFT code gives the quasiparticle levels and their correction for the basis, and our own scripts extrapolate them in k-points and interpolate them onto a denser mesh of k-points."]}, "run_times": {"this_property": ["G₀W₀@r²SCAN quasiparticle energies with their ground state (52 atoms, 4 k-points, 1,488 bands, 100 eV screening cutoff): 66 s on 4 vCPUs (AMD EPYC).", "G₀W₀@r²SCAN quasiparticle energies with their ground state (52 atoms, 16 k-points, 1,488 bands, 100 eV screening cutoff): 2.9 min on 16 vCPUs (AMD EPYC).", "r²SCAN single point with band energies (52 atoms, 3×3×3 k-mesh, bands at 1 k-point): 23 s on 4 vCPUs (AMD EPYC).", "G₀W₀@r²SCAN quasiparticle energies without the basis correction, with their ground state (52 atoms, 16 k-points, 1,488 bands, 100 eV screening cutoff): 7.4 min on 16 vCPUs (Intel Xeon).", "G₀W₀@r²SCAN quasiparticle energies with the basis correction, with their ground state (52 atoms, 16 k-points, 981 bands, 100 eV screening cutoff): 7.8 min on 16 vCPUs (Intel Xeon).", "G₀W₀@r²SCAN quasiparticle energies with the basis correction and off-diagonal terms, with their ground state (52 atoms, 16 k-points, 981 bands, 100 eV screening cutoff): 6.7 min on 16 vCPUs (Intel Xeon).", "r²SCAN+SOC single point with band energies (52 atoms, 3×3×3 k-mesh, with a search for the band edges over many further k-points): 49 s on 16 vCPUs (AMD EPYC).", "Together these used 6.9 vCPU-hours."]}}